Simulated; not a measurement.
{"formula": "Sn3(P2O7)2", "space_group": "P-1", "property": "spin–orbit splittings at the band edges", "method": {"name": "r²SCAN with spin–orbit coupling", "program": "dft", "known_error": "In our tests on 11 semiconductors with no atom heavier than tellurium, r²SCAN's split-off energies were typically 5% under the measured ones (in Carrier and Wei, arXiv:cond-mat/0403409), while its gaps are usually too narrow, and its spin splittings have had only one test against measurement (Sakano et al., arXiv:1205.3005)."}, "notes": ["The bands, and so the gap, were made self-consistent with spin–orbit coupling, with no atom moved.", "The crystal has an inversion, which with time reversal keeps every level twofold, so no band's spins are split.", "Coordinates of k are in the reciprocal axes of the conventional cell.", "The remaining notes are on the crystal's structure and ground state.", "The gap in r²SCAN+rVV10 is typically 20 to 30% too narrow, by our tests."], "caution": "The crystal's structure or ground state is in some doubt; see the notes after the results.", "values": {"r²SCAN_gap_without_the_coupling_eV": 3.79, "r²SCAN_gap_with_the_coupling_eV": 3.79, "valence_top_at": "zone-boundary point k = (0.5, 0, 0)", "conduction_bottom_at": "near k = (0, 0.25, −0.42)", "valence_spin_splitting_meV": 0, "valence_spin_splitting_coefficient_α_eV_Å": 0, "conduction_spin_splitting_meV": 0, "conduction_spin_splitting_coefficient_α_eV_Å": 0}, "structure": {"cell": {"a": 5.483, "b": 6.984, "c": 9.006, "alpha": 90.8, "beta": 83.35, "gamma": 68.28}, "sites": [["Sn", "1a", 0, 0, 0], ["Sn", "2i", 0.1545, 0.6077, 0.3292], ["P", "2i", 0.2354, 0.6446, 0.7178], ["P", "2i", 0.3462, 0.3079, 0.9602], ["O", "2i", -0.0742, 0.4198, 0.386], ["O", "2i", 0.0681, 0.852, 0.7987], ["O", "2i", 0.1938, 0.1801, 0.9073], ["O", "2i", 0.3218, 0.4731, 0.8357], ["O", "2i", 0.2343, 0.4181, 0.1101], ["O", "2i", 0.3558, 0.8135, 0.0604], ["O", "2i", 0.4908, 0.6437, 0.6332]], "relaxed_in": "r²SCAN+rVV10", "starting_structure": "a calculated one from the Materials Project"}, "ground_state": {"method": "r²SCAN+rVV10", "program": "dft", "energy_above_hull_meV_per_atom": 47, "magnetic_order": "none"}, "notes_on_the_results": {"notes": ["Without the coupling, neither edge is a threefold level that lies clear of the other bands, so no split-off energy is given.", "The remaining notes are on the crystal's structure and ground state.", "The crystal's relaxation moved far from the starting structure.", "The crystal's strongest bonds, judged by their lengths, formed layers before its relaxation, and now form a three-dimensional network.", "Another structure of this formula, one from the Materials Project in space group P2_1/c, lies 15 meV per atom below the crystal."]}, "run_times": {"this_property": ["r²SCAN single point (21 atoms, 40 k-points): 20 s on 4 vCPUs (Intel Xeon).", "r²SCAN single point (21 atoms, 140 k-points): 29 s on 16 vCPUs (Intel Xeon).", "r²SCAN single point with band energies, 3 runs (21 atoms, 40 k-points): from 12 s (bands at 116 k-points) to 24 s (bands at 45 k-points) on 16 vCPUs, summing to 54 s.", "r²SCAN+SOC single point with band energies (21 atoms, 40 k-points, with a search for the band edges over many further k-points): 13 s on 16 vCPUs (AMD EPYC).", "Together these used 27 vCPU-minutes."]}}